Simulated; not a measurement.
{"series": "the step X• + H₂ → X–H + H (X is the site's own atom), at the dangling bonds in a stack of Al₂O₃ on In₀.₅Ga₀.₅As(110)", "what_changes": "the site", "about": "These values are gathered from the members' own records, and the series may have further members that aren't given here. A pair of members is compared in the methods that have both. The methods disagree on it if two put it in opposite orders, each by more than any stated margin, and it's otherwise too close to tell if one is within that margin. Signs are counted likewise. A percentage is null where the mean size is within the margin. Agreement between methods doesn't show that they're right.", "quantities": [{"quantity": "the reaction energy between the separated reactants and products, in eV", "methods_and_checks": ["Plane-wave PAW DFT, with waves that fade out about a cutoff of 510 eV and end at 561, the one k-point (¼, ¼, ¼) and 0.01 eV of Gaussian smearing. A learned potential proposed each route, and r²SCAN and HSE06 each relaxed its ends and its elastic band, unless a member's note says otherwise. The other hybrids are single points on HSE06's path, and the other functionals on r²SCAN's. Each member has its own lowest route, so the partner atoms can differ, as well as what the series changes. A route has a start and an end. Each is this route's own local minimum, with the reactants or the products side by side, and their lowest form can lie well under it. A site alone was relaxed once from the clean stack's structure, with no search for lower forms. Against 10 measured activation energies of H₂'s reaction with dangling bonds and of the H's loss, with zero-point terms, HSE06 was 0.35 eV off on average (16% of their size). That missed our marks, but beat predicting no change between like cases. The others' mean misses were: HISS 0.36 eV (17%), r²SCAN 0.39 eV (18%). At the Si and Ge of a channel, its barriers counted from H₂ in the gas were on average 0.33 eV too low (21%), and its energies to free an H atom 0.48 eV too high (18%). Some of the measured barriers count from H₂ dissolved in the oxide, which could move that first error by 0.1 eV (6%) either way. Those are all in Si, SiGe, SiC or SiO₂, and no other material's, passivant's or step's energy was checked. On Al₂O₃ on In₀.₅Ga₀.₅As(110): Its faces' As was allowed to bond to the film's metal but not to O, which sets a large dipole. Six As and two Ga atoms there are threefold. In HSE06 the film's bands, and probably its defects' levels with them, lie 1.5 eV lower against the channel than on a cation-terminated (001) face, and the barrier for electrons is 1.2 eV in place of 2.8. Measured barriers are nearer the latter."], "members": [{"member": "a dangling bond on As, backed by two Ga and one In, at H112, 1.0 Å into the In₀.₅Ga₀.₅As from interface 1, the upper (110) face of In₀.₅Ga₀.₅As under Al₂O₃", "note": "In HSE06 and r²SCAN the H that is given off ends bonded to Al250, and not as a free atom.", "r²SCAN": 2.58, "r²SCAN+rVV10": 2.55, "RPBE": 2.95}, {"member": "a dangling bond on Ga, backed by three As, at H110, 1.2 Å into the In₀.₅Ga₀.₅As from interface 1, the upper (110) face of In₀.₅Ga₀.₅As under Al₂O₃", "note": "In HSE06 and r²SCAN the H that is given off ends bonded to As105, and not as a free atom.", "HSE06": 1.61, "HISS": 1.47, "LC-ωPBE": 1.32, "r²SCAN": 1.69, "r²SCAN+rVV10": 1.66, "RPBE": 1.93}, {"member": "a dangling bond on Ga, backed by three As, at H118, 0.8 Å into the In₀.₅Ga₀.₅As from interface 2, the lower (110) face of In₀.₅Ga₀.₅As under Al₂O₃", "note": "In HSE06 and r²SCAN the H that is given off ends bonded to As7, and not as a free atom. In HSE06 and r²SCAN an atom over 5 Å away moves by over 0.4 Å between the ends, so the energies may include a change in the stack itself. In r²SCAN another route's end, with the products placed otherwise, lies 0.14 eV under this one's, so the barrier from there is that much higher.", "HSE06": 1.49, "HISS": 1.4, "LC-ωPBE": 1.21, "r²SCAN": 1.58, "r²SCAN+rVV10": 1.55, "RPBE": 1.77}], "agreement": {"margin": 0.05, "all methods": {"on_each_member's_sign": {"agree": 3, "disagree": 0}, "on_each_pair's_order": {"agree": 3, "disagree": 0}}, "r²SCAN+rVV10 against r²SCAN": {"on_each_member's_sign": {"agree": 3, "disagree": 0}, "on_each_pair's_order": {"agree": 3, "disagree": 0}, "mean_difference": -0.03, "mean_absolute_difference_as_percent_of_the_mean_size": 1.5, "mean_absolute_difference_in_changes_between_members_as_percent_of_their_mean_size": 0.0}, "RPBE against r²SCAN": {"on_each_member's_sign": {"agree": 3, "disagree": 0}, "on_each_pair's_order": {"agree": 3, "disagree": 0}, "mean_difference": 0.267, "mean_absolute_difference_as_percent_of_the_mean_size": 13.7, "mean_absolute_difference_in_changes_between_members_as_percent_of_their_mean_size": 18.0}, "HSE06 against r²SCAN": {"on_each_member's_sign": {"agree": 2, "disagree": 0}, "on_each_pair's_order": {"agree": 1, "disagree": 0}, "mean_difference": -0.085, "mean_absolute_difference_as_percent_of_the_mean_size": 5.2, "mean_absolute_difference_in_changes_between_members_as_percent_of_their_mean_size": 9.1}, "HISS against r²SCAN": {"on_each_member's_sign": {"agree": 2, "disagree": 0}, "on_each_pair's_order": {"agree": 1, "disagree": 0}, "mean_difference": -0.2, "mean_absolute_difference_as_percent_of_the_mean_size": 12.2, "mean_absolute_difference_in_changes_between_members_as_percent_of_their_mean_size": 36.4}, "LC-ωPBE against r²SCAN": {"on_each_member's_sign": {"agree": 2, "disagree": 0}, "on_each_pair's_order": {"agree": 1, "disagree": 0}, "mean_difference": -0.37, "mean_absolute_difference_as_percent_of_the_mean_size": 22.6, "mean_absolute_difference_in_changes_between_members_as_percent_of_their_mean_size": 0.0}}}]}